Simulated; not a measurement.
{"formula": "Ga3AlAs4", "space_group": "P-43m", "property": "a dopant's or impurity's charge states, levels and formation energy", "of": {"defect": "Mo on Ga's site"}, "series": ["Guests on Ga's site in Ga3AlAs4 (P-43m)", "Mo on Ga's site in different crystals"], "results": {"r²SCAN": {"method": {"name": "r²SCAN supercell at one k-point, searched from several starting structures in PBEsol, corrected for its size, and set against HSE06's band edges, with the energies of the states that are stable or nearly so from a larger supercell of 96 atoms at four k-points", "program": "VASP 6.6.1 for the supercells and the alignment of the band edges, and our DFT code for the host's permittivities, gap in HSE06 and competing phases, with our own scripts for the search, the relaxations and the size correction", "known_error": "As it's run here, against 33 measured levels of 4d and 5d metals on a site (21 in Si or Ge), this method was 0.18 eV off on average, or 14% of the gap (35% at worst), and mostly too high, where guessing mid-gap is 26% off. Any that it didn't find in the gap (5) count as at its edge. That passed our mark. The tests of the method as it's run here weren't blind: the calculation, and our rules for which values count, were refined after results on those cases had been seen, though nothing was fitted to them. Formation energies were checked only for 8 interstitial 3d metals in Si, and were 0.43 eV (16%) from measured ones on average, and mostly too low.", "formation_energies": "They are VASP's, all lowered by 0.01 eV, which is our DFT code's difference from it on single points at a charge of +1, each with its own elements. That is because VASP's PAW files here are lighter."}, "values": {"host_band_gap_in_HSE06_eV": 1.67, "stable_charges": [1, 0, -1], "transition_levels": [{"charges": "+1/0", "above_valence_band_eV": 0.92, "below_conduction_band_eV": 0.76}, {"charges": "0/-1", "above_valence_band_eV": 1.44, "below_conduction_band_eV": 0.23}], "formation_energy_with_fermi_level_at_valence_band_top_eV": {"+2": 2.08, "+1": 1.55, "0": 2.47, "-1": 3.91, "-2": 6.03}, "formation_energy_with_fermi_level_in_mid_gap_eV": 2.39, "growth_for_these_energies": {"favours_the_defect": "most", "chemical_potentials_from_elements_at_0_K_eV": {"Mo": -0.36, "Ga": -0.65}, "in_equilibrium_with": ["solid Mo₂As₃ from the Materials Project", "solid Mo₅As₄ from the Materials Project", "solid GaAs from the Materials Project"]}, "unpaired_electrons": {"+1": 2, "0": null, "-1": null}, "capture_of_a_carrier": {"check_of_the_relaxation_energy": {"method": "r²SCAN in VASP, on its own structures, corrected for each cell's size", "in_the_first_supercell_at_one_k_point_eV": 0.06, "in_96_atoms_with_four_k_points_eV": 0.08}, "charge_before": 0, "captures": "hole", "zero_phonon_line_eV": 0.92, "relaxation_energy_eV": 0.06, "mean_phonon_energy_meV": null, "huang_rhys_factor": null, "classical_barrier_to_nonradiative_capture_eV": null, "emission_peak_if_radiative_eV": 0.85, "emission_width_at_300_K_eV": 0.13}}, "bader_charges": {"method": "Bader's partition of r²SCAN's density in our DFT code, on VASP's structures and spins, in units of e. They are usually much smaller than formal charges.", "by_the_cell's_charge": {"+1": {"guest": 0.96, "atom_that_it_replaces": 0.77, "nearest_neighbours": [{"element": "As", "count": 4, "mean_charge": -1.06, "in_the_perfect_crystal": -1.1}]}, "0": {"guest": 0.83, "atom_that_it_replaces": 0.77, "nearest_neighbours": [{"element": "As", "count": 4, "mean_charge": -1.09, "in_the_perfect_crystal": -1.1}]}, "−1": {"guest": 0.69, "atom_that_it_replaces": 0.77, "nearest_neighbours": [{"element": "As", "count": 4, "mean_charge": -1.11, "in_the_perfect_crystal": -1.1}]}}}, "second_code": {"method": "Our DFT code repeated the stable states in r²SCAN as single points on VASP's structures and spins, with its own PAW files and its own energies of the elements. It then searched each for a lower electronic state, with the spin free and the atoms held. The structures, the band edges, any change in a larger supercell and any hydrogen-like estimate are taken from the first calculation, so those aren't checked.", "levels_above_valence_band": {"(+1/0)": {"VASP_eV": 0.92, "dft_eV": 0.93, "difference_as_percent_of_the_gap": 0.8}, "(0/−1)": {"VASP_eV": 1.44, "dft_eV": 1.46, "difference_as_percent_of_the_gap": 1.0}}, "formation_energy_from_the_elements_in_mid_gap": {"VASP_eV": 2.68, "dft_eV": 2.68, "difference_as_percent": -0.3}, "search_by_charge": {"+1": "It found no state more than 0.05 eV lower.", "0": "It found no state more than 0.05 eV lower.", "−1": "It found no state more than 0.05 eV lower."}}, "g0w0": {"method": "Our DFT code ran G₀W₀ from r²SCAN, without spin–orbit coupling, on the host's own cell, with a k-mesh of 3×3×3, and on the defect's closed shells, with the supercell's 48 sites and one k-point. A closed shell's quasiparticle gives the level with the atoms held, and our own code corrects that for the cell's size, taking its charge as a point. VASP's energy of the relaxation that follows is added where an electron leaves, and subtracted where one arrives. A level that takes several electrons at once is the mean of its steps. These levels weren't converged in the cell's size or checked against measurements, and a d or f level can depend strongly on the functional from which G₀W₀ starts.", "host's_gap_eV": 1.77, "levels": {"(0/−1)": {"r²SCAN's_level_as_percent_of_HSE06's_gap": 86, "G₀W₀'s_level_above_its_valence_band_eV": 1.54, "as_percent_of_its_gap": 87, "steps": [{"from_charge": -1, "to_charge": 0, "G₀W₀'s_level_with_the_atoms_held_eV": 1.52, "r²SCAN's_relaxation_energy_eV": 0.05, "change_in_a_larger_supercell_eV": -0.02}]}}}}, "HSE06": {"method": {"name": "HSE06 supercell at one k-point, with the atoms relaxed from where r²SCAN left them after a search in PBEsol, and also from where the other hybrid did, and corrected for its size, with r²SCAN's changes of energy in a larger supercell of 96 atoms at four k-points", "program": "Our DFT code, after the semilocal runs in VASP 6.6.1, with our own scripts for the search, the relaxations and the size correction", "known_error": "As it's run here, against 33 measured levels of 4d and 5d metals on a site (21 in Si or Ge), this method was 0.12 eV off on average, or 10% of the gap (32% at worst), and mostly too high, where guessing mid-gap is 26% off. Any that it didn't find in the gap (6) count as at its edge. That passed our mark. The tests of the method as it's run here weren't blind: the calculation, and our rules for which values count, were refined after results on those cases had been seen, though nothing was fitted to them."}, "values": {"host_band_gap_eV": 1.67, "stable_charges": [1, 0, -1], "transition_levels": [{"charges": "+1/0", "above_valence_band_eV": 0.85, "below_conduction_band_eV": 0.82}, {"charges": "0/-1", "above_valence_band_eV": 1.47, "below_conduction_band_eV": 0.21}], "capture_of_a_carrier": {"check_of_the_relaxation_energy": {"method": "r²SCAN in VASP, on its own structures, corrected for each cell's size", "in_the_first_supercell_at_one_k_point_eV": 0.06, "in_96_atoms_with_four_k_points_eV": 0.08}, "charge_before": 0, "captures": "hole", "zero_phonon_line_eV": 0.85, "relaxation_energy_eV": 0.09, "mean_phonon_energy_meV": null, "huang_rhys_factor": null, "classical_barrier_to_nonradiative_capture_eV": null, "emission_peak_if_radiative_eV": 0.77, "emission_width_at_300_K_eV": 0.16}}, "second_code": {"method": "For a random sample, VASP repeated this study in HSE06 with its own PAW files, from the same structures of r²SCAN's, which it relaxed. It shares the host's gap, the step from the supercell's k-point to the valence-band top, the permittivity and r²SCAN's changes in a larger supercell. It tried only the spins that r²SCAN had, and made no search for a lower state.", "levels_above_valence_band": {"(+1/0)": {"dft_eV": 0.85, "VASP_eV": 0.86, "difference_as_percent_of_the_gap": 0.4}, "(0/−1)": {"dft_eV": 1.47, "VASP_eV": 1.46, "difference_as_percent_of_the_gap": -0.3}}, "formation_energy_from_the_elements_in_mid_gap": {"dft_eV": 2.79, "VASP_eV": 2.76, "difference_as_percent": -0.8}}}, "DD-RSH-CAM": {"method": {"name": "DD-RSH-CAM supercell at one k-point, with the atoms relaxed from where r²SCAN left them after a search in PBEsol, and corrected for its size, with r²SCAN's changes of energy in a larger supercell of 96 atoms at four k-points", "program": "Our DFT code, after the semilocal runs in VASP 6.6.1, with our own scripts for the search, the relaxations and the size correction", "known_error": "As it's run here, against 31 measured levels of 4d and 5d metals on a site (21 in Si or Ge), this method was 0.17 eV off on average, or 13% of the gap (32% at worst), and mostly too high, where guessing mid-gap is 25% off. Any that it didn't find in the gap (6) count as at its edge. That passed our mark. It gave no value for 2 more. The tests of the method as it's run here weren't blind: the calculation, and our rules for which values count, were refined after results on those cases had been seen, though nothing was fitted to them."}, "values": {"host_band_gap_eV": 1.89, "stable_charges": [1, 0, -1], "transition_levels": [{"charges": "+1/0", "above_valence_band_eV": 0.94, "below_conduction_band_eV": 0.95}, {"charges": "0/-1", "above_valence_band_eV": 1.46, "below_conduction_band_eV": 0.43}], "capture_of_a_carrier": {"charge_before": 1, "captures": "electron", "zero_phonon_line_eV": 0.95, "relaxation_energy_eV": 0.21, "mean_phonon_energy_meV": 23, "huang_rhys_factor": 9.1, "classical_barrier_to_nonradiative_capture_eV": 0.67, "emission_peak_if_radiative_eV": 0.75, "emission_width_at_300_K_eV": 0.25}}, "second_code": {"method": "For a random sample, VASP repeated this study in DD-RSH-CAM with its own PAW files, from the same structures of r²SCAN's, which it relaxed. It shares the host's gap, the step from the supercell's k-point to the valence-band top, the permittivity and r²SCAN's changes in a larger supercell. It tried only the spins that r²SCAN had, and made no search for a lower state."}}}, "agreement": "The functionals r²SCAN, HSE06 and DD-RSH-CAM agree that this defect can turn positive (a donor level) or negative (an acceptor level), and that it is stable at a charge of +1, 0 and −1. A level counts here however deep it is, and needn't dope the crystal. Of the levels that can be compared, (0/−1) differs most: r²SCAN, HSE06 and DD-RSH-CAM put it 86%, 88% and 77% of the way up their gaps, and differ by 11% of the gap. These results aren't independent: the hybrids start from r²SCAN's structures and spins, or from each other's, and try no other charge, and r²SCAN takes HSE06's band edges. At a charge of 0 their spins differ, with a net moment of 1 μB in r²SCAN, 1 μB in HSE06 and 3 μB in DD-RSH-CAM. At a charge of −1 their spins differ, with a net moment of 0 μB in r²SCAN, 0 μB in HSE06 and 4 μB in DD-RSH-CAM.", "formation_energy_from_the_elements_in_mid_gap": {"about": "The guest comes from its element at 0 K, and any atom that it replaces returns to its own, so no compound limits their chemical potentials. The Fermi level is in the middle of HSE06's gap, and each method has its own lowest charge there. The elements have r²SCAN's structures and magnetic orders in each method, but for weak moments and moves worth under 0.05 eV, and any change that r²SCAN found in a larger supercell is added in each, unless the notes on HSE06 say otherwise. Unless it's noted otherwise, the r²SCAN and rev-vdW-DF2 values are VASP's, shifted by our DFT code's difference from it on single points in r²SCAN. The HSE06 value comes from the same code and supercells as its levels, with no dispersion forces. The rev-vdW-DF2 value comes from single points in VASP on r²SCAN's structures and spins, at each charge within 0.5 eV of the lowest in r²SCAN. HSE06's and rev-vdW-DF2's formation energies haven't been checked against measurements. The charge in mid-gap is +1 in r²SCAN, +1 in HSE06, 0 in rev-vdW-DF2. HSE06's value rests on elemental Mo, and a hybrid is poorly suited to a metal with partly filled d bands.", "r²SCAN": {"program": "VASP, shifted towards our DFT code", "charge": 1, "energy_eV": 2.68}, "HSE06": {"program": "our DFT code", "charge": 1, "energy_eV": 2.79, "by_charge_with_fermi_level_at_valence_band_top_eV": {"+1": 1.95, "0": 2.8, "−1": 4.27}}, "rev-vdW-DF2": {"program": "VASP, shifted towards our DFT code", "charge": 0, "energy_eV": 2.95}, "agreement": {"on_the_sign": "they agree", "spread_eV": 0.27, "spread_as_percent_of_the_mean_size": 10}}, "explaining_quantities": {"about": "These are for the first supercell, and the charges that came out stable, except those whose energy is only an estimate. Each functional relaxes from the last one's structure, and stops once it's predicted to gain under 8 meV more (16 in r²SCAN, after its first step), so distances may be a few hundredths of an Å off its own minimum, or still the last one's. One k-point can split bonds that should be equal, by as much as 6% for a soft centre in a narrow gap, and so a splitting of that size doesn't show a real distortion. A guest's move off its site may be false too. Orbitals are Kohn–Sham ones at the supercell's one k-point, which misses the band edges, and count from that functional's own valence-band top with no correction for the cell's charge, so they aren't transition levels. The nearest atoms needn't all be bonded.", "host_band_edges_on_r²SCAN's_structure_with_the_mean_potentials_aligned": {"r²SCAN": {"valence_band_top_eV": 0.0, "conduction_band_bottom_eV": 1.28}, "HSE06": {"valence_band_top_eV": -0.18, "conduction_band_bottom_eV": 1.49}}, "host_static_permittivity_in_r²SCAN_principal_values": [12.6, 12.6, 12.6], "r²SCAN": {"moments_and_shares": "within VASP's atomic spheres", "nearest_atoms_of_the_replaced_atom_Å": {"As": [2.46, 2.46, 2.46, 2.46]}, "by_charge": {"+1": {"nearest_atoms_Å": {"As": [2.49, 2.49, 2.49, 2.49]}, "guest_off_its_site_Å": 0.01, "largest_move_of_a_host_atom_Å": 0.06, "the_cell's_moment_μB": 2, "moment_on_the_guest_μB": 1.72, "highest_filled_orbital": {"eV": -0.5, "percent_on_the_guest": 43}, "lowest_empty_orbital": {"eV": 1.02, "percent_on_the_guest": 55}}, "0": {"is_settled": false, "nearest_atoms_Å": {"As": [2.47, 2.47, 2.47, 2.47]}, "guest_off_its_site_Å": 0.01, "largest_move_of_a_host_atom_Å": 0.03, "the_cell's_moment_μB": 1, "moment_on_the_guest_μB": 0.87, "highest_filled_orbital": {"eV": 0.76, "percent_on_the_guest": 72}, "lowest_empty_orbital": {"eV": 1.32, "percent_on_the_guest": 74}}, "-1": {"is_settled": false, "nearest_atoms_Å": {"As": [2.45, 2.45, 2.46, 2.46]}, "guest_off_its_site_Å": 0.01, "largest_move_of_a_host_atom_Å": 0.03, "the_cell's_moment_μB": 0, "highest_filled_orbital": {"eV": 1.06, "percent_on_the_guest": 77}, "lowest_empty_orbital": {"eV": 1.81, "percent_on_the_guest": 42}}}}, "HSE06": {"moments_and_shares": "Hirshfeld's and Voronoi's, in our DFT code", "nearest_atoms_of_the_replaced_atom_Å": {"As": [2.46, 2.46, 2.46, 2.46]}, "by_charge": {"+1": {"nearest_atoms_Å": {"As": [2.47, 2.47, 2.47, 2.47]}, "guest_off_its_site_Å": 0.02, "largest_move_of_a_host_atom_Å": 0.05, "the_cell's_moment_μB": 2, "moment_on_the_guest_μB": 1.73, "highest_filled_orbital": {"eV": -0.63, "percent_on_the_guest": 17}, "lowest_empty_orbital": {"eV": 1.37, "percent_on_the_guest": 37}}, "0": {"nearest_atoms_Å": {"As": [2.46, 2.46, 2.46, 2.46]}, "guest_off_its_site_Å": 0.01, "largest_move_of_a_host_atom_Å": 0.02, "the_cell's_moment_μB": 1, "moment_on_the_guest_μB": 0.86, "highest_filled_orbital": {"eV": 0.46, "percent_on_the_guest": 55}, "lowest_empty_orbital": {"eV": 1.85, "percent_on_the_guest": 48}}, "-1": {"nearest_atoms_Å": {"As": [2.45, 2.45, 2.45, 2.45]}, "guest_off_its_site_Å": 0.01, "largest_move_of_a_host_atom_Å": 0.03, "the_cell's_moment_μB": 0, "highest_filled_orbital": {"eV": 0.84, "percent_on_the_guest": 59}, "lowest_empty_orbital": {"eV": 2.22, "percent_on_the_guest": 20}}}}, "DD-RSH-CAM": {"moments_and_shares": "Hirshfeld's and Voronoi's, in our DFT code", "nearest_atoms_of_the_replaced_atom_Å": {"As": [2.46, 2.46, 2.46, 2.46]}, "by_charge": {"+1": {"nearest_atoms_Å": {"As": [2.46, 2.46, 2.46, 2.46]}, "guest_off_its_site_Å": 0.02, "largest_move_of_a_host_atom_Å": 0.04, "the_cell's_moment_μB": 2, "moment_on_the_guest_μB": 1.79, "highest_filled_orbital": {"eV": -0.67, "percent_on_the_guest": 9}, "lowest_empty_orbital": {"eV": 1.44, "percent_on_the_guest": 36}}, "0": {"nearest_atoms_Å": {"As": [2.49, 2.5, 2.5, 2.5]}, "guest_off_its_site_Å": 0.15, "largest_move_of_a_host_atom_Å": 0.17, "the_cell's_moment_μB": 3, "moment_on_the_guest_μB": 2.41, "highest_filled_orbital": {"eV": 0.51, "percent_on_the_guest": 33}, "lowest_empty_orbital": {"eV": 1.74, "percent_on_the_guest": 37}}, "-1": {"nearest_atoms_Å": {"As": [2.53, 2.53, 2.55, 2.56]}, "guest_off_its_site_Å": 0.08, "largest_move_of_a_host_atom_Å": 0.15, "the_cell's_moment_μB": 4, "moment_on_the_guest_μB": 3.02, "highest_filled_orbital": {"eV": 0.92, "percent_on_the_guest": 38}, "lowest_empty_orbital": {"eV": 1.96, "percent_on_the_guest": 37}}}}}, "structure": {"host": {"relaxed_in": "r²SCAN", "relaxed_by": "our DFT code", "cell": {"a": 5.671}, "sites": [["Ga", "3c", 0, 0.5, 0.5], ["Al", "1a", 0, 0, 0], ["As", "4e", 0.2498, 0.2498, 0.2498]], "starting_structure": "an ordered model of a disordered alloy, made by putting other elements into a structure from the Materials Project or the Crystallography Open Database and relaxing it with the learned potential PET-OMat"}, "defect_in_r²SCAN": {"supercell_vectors_Å": [[-5.671, -5.671, 5.671], [-5.671, 5.671, 5.671], [-5.671, 0.0, -11.342]], "the_16_nearest_atoms_from_the_guest_by_charge_Å": {"+1": [["As", 1.45, 1.43, 1.43], ["As", -1.43, 1.42, -1.45], ["As", 1.44, -1.44, -1.43], ["As", -1.43, -1.45, 1.42], ["Al", 0.04, -2.85, 2.84], ["Al", -0.01, 2.85, 2.85], ["Ga", -2.85, 0.02, 2.85], ["Al", -0.03, -2.85, -2.85], ["Ga", -2.86, 2.85, 0.02], ["Al", 0.03, 2.85, -2.86], ["Ga", -2.85, -2.87, -0.04], ["Ga", 2.87, 2.85, -0.03], ["Ga", 2.86, 0.02, -2.87], ["Ga", 2.88, -0.04, 2.85], ["Ga", 2.86, -2.87, 0.03], ["Ga", -2.86, -0.04, -2.87]], "0, not settled": [["As", 1.43, 1.42, 1.42], ["As", -1.42, 1.43, -1.43], ["As", 1.43, -1.43, -1.43], ["As", -1.43, -1.43, 1.43], ["Al", -0.01, 2.84, 2.83], ["Al", 0.02, -2.84, 2.84], ["Al", -0.01, -2.84, -2.85], ["Al", 0.01, 2.84, -2.84], ["Ga", -2.84, -2.85, 0.0], ["Ga", 2.86, -0.01, 2.83], ["Ga", -2.85, 0.01, 2.85], ["Ga", -2.85, 0.0, -2.85], ["Ga", 2.86, -2.85, -0.01], ["Ga", -2.85, 2.86, -0.01], ["Ga", 2.85, 0.0, -2.85], ["Ga", 2.86, 2.85, -0.01]], "-1, not settled": [["As", 1.41, 1.42, 1.41], ["As", -1.41, 1.42, -1.42], ["As", 1.42, -1.41, -1.42], ["As", -1.42, -1.42, 1.43], ["Ga", 2.84, 0.01, 2.83], ["Ga", -2.83, 2.84, -0.01], ["Al", 0.01, -2.84, -2.84], ["Al", 0.02, 2.85, 2.83], ["Al", 0.0, -2.84, 2.84], ["Ga", -2.84, -2.84, 0.02], ["Ga", -2.84, 0.01, -2.84], ["Al", 0.0, 2.85, -2.83], ["Ga", -2.84, 0.0, 2.84], ["Ga", 2.85, -2.84, -0.02], ["Ga", 2.85, 2.84, 0.0], ["Ga", 2.85, -0.01, -2.84]]}}}, "notes": {"on all the methods": ["Charges from +3 to −3 were calculated, in a supercell of 48 atoms whose images lie 9.8 Å apart. There, at one mean-value k-point, away from Γ, VASP relaxed 41 defect structures with PBEsol, and then, with r²SCAN, the best at each charge that the defect held. A relaxation stops, often at its first step in the second functional, once it is predicted to gain under 4 meV more in the first or 8 meV in the second (16 after its first step), and that gain is counted. One that runs out of steps may have up to 50 meV left. The size correction (after Kumagai and Oba) uses a static permittivity of 12.6. Of the structures in PBEsol, 12 began from random distortions, at charges of +1, 0 and −1. Where PBEsol left other forms near the best there, the lowest few were relaxed in r²SCAN too. That stage found no clearly lower state that is counted. Afterwards the best structure was relaxed again in r²SCAN with another net moment: 4 μB at −1 and 5 μB at −2. Such starting structures were picked by the spins that a hybrid or a second code had found in a first pass, by close d orbitals, or by the next charge's new spin. That gave a lower state, in the first supercell by 0.23 eV at −2 (from 1 to 5 μB). At the end the best structure was also tried with the net moment that a hybrid had found in a first pass: 3 μB at 0 and 4 μB at −1. Each was relaxed in r²SCAN in the first supercell and, if it was sound there, in the larger one, which decides. At 0 and −1 it gave no clearly lower state that is counted in r²SCAN.", "Only the nearest neighbours are listed, so longer bonds may be left out.", "Every value leaves out spin–orbit coupling, which in r²SCAN narrows the host's gap by 0.10 eV (8%).", "The host was relaxed with its symmetry kept. On a coarser k-mesh that both codes took, VASP's gap with the supercell's PAW files differs from our DFT code's in HSE06 by −0.017 eV (−1.0%), and in DD-RSH-CAM by −0.084 eV (−4.5%). The conduction-band bottom is set by our DFT code's gap, so depths below it from VASP's cells would change by as much against VASP's own.", "DD-RSH-CAM's share of exact exchange comes from the electronic permittivity in r²SCAN, and wasn't made self-consistent. Fitted to the screening in the random-phase approximation on r²SCAN's bands, its inverse range is 1.20 Å⁻¹.", "The search can still miss a lower structure. In 91 settled defects of a random sample, twelve further random starting structures at each charge that they held lowered the least energy at some Fermi level by over 0.1 eV in 11, in r²SCAN's first supercell. The median of those falls was 0.4 eV (17% of the gap), and the largest 1.9 eV. Counting unstable charges too, 27 of 424 states fell by over 0.1 eV. This record's values include no such further random structures.", "To scale any error here, 0.1 eV is 6% of this crystal's gap in HSE06. The tests and other runs of ours that the methods' notes cite mostly used earlier builds of the programs."], "on r²SCAN": ["Aligned by the mean electrostatic potential, HSE06's valence-band top lies 0.18 eV below r²SCAN's, and its conduction-band bottom 0.21 eV above r²SCAN's, whose gap is 1.28 eV with the supercell's settings. Unless it is said below, a deep level stays put while those edges move, so its depth changes by that edge's shift.", "With r²SCAN, VASP also relaxed the states that are stable or nearly so in a larger supercell, of 96 atoms whose images lie 13.9 Å apart, and corrected them likewise. That changed their energies by −0.22 eV at +1, −0.23 eV at 0, −0.25 eV at −1 and −0.08 eV at −2. In that cell they and the perfect crystal were last relaxed with four k-points in place of one, which by itself changed their energies by up to 0.11 eV. The results include those changes, while the structures and the relaxation that follows a capture are the first cell's. Any other charge takes the change of the nearest one that was repeated. Counting from the valence-band top, the first cell alone gave (+1/0) at 0.93 eV; (0/−1) at 1.46 eV. A still larger cell might move the formation energy by up to as much again, either way.", "At a charge of +1, with two unpaired electrons and 85% of the atoms' spin on one Mo, it has 4 As at 2.49 Å, where Ga had 4 As at 2.46 Å. At a charge of 0, with one unpaired electron and 87% of the atoms' spin on one Mo, it has 4 As at 2.47 Å, where Ga had 4 As at 2.46 Å. At a charge of −1, it has 4 As at 2.45 Å, where Ga had 4 As at 2.46 Å.", "These energies put the crystal 3 meV per atom above its competing phases of other formulas, which is within the functional's error, so it is taken as level with them, which narrows the chemical potentials' range or fixes them.", "At a charge of 0 the defect can capture a hole from the valence-band top, which frees 0.92 eV. The atoms then move, by 1.0 amu^½ Å in mass-weighted distance, and give 0.06 eV to phonons, so the emission peaks at 0.85 eV. Of that relaxation, 0.03 eV is the correction for the cell's size, mostly for the ions' polarisation beyond it. The motion and its forces are only those within the cell. They relax too little within the cell for the phonons' energy to be told from noise, but by a classical estimate the band is 0.13 eV wide at half its height at 300 K. As it came, that energy is 28 meV, for a Huang–Rhys factor of 2.3, which is only for information. The two states' parabolas cross 2.9 eV up, which is the classical barrier to capture without light. Any error in HSE06's gap passes into these energies. This isn't the light of a transition within Mo's own d or f shells, which wasn't calculated. With so little relaxation the barrier can't be told from noise either. In our tests of an earlier version of this method in GaN, emission peaks were 0.15 to 0.9 eV too low, or 4 to 26% of its gap.", "Where Mo has a partly filled d or f shell, its levels are less sure, since r²SCAN misplaces such a shell. The spin isn't settled, since in the first supercell, with three unpaired electrons the charge of 0 lies only about 0.03 eV higher than with one; and with four unpaired electrons the charge of −1 lies only about 0.04 eV higher than with none.", "With the Fermi level at the valence-band top, the formation energy is 2.80 eV at a charge of +3 and 8.79 eV at −3. By these runs those charges are never stable, and in a larger cell the defect may not keep them.", "The chemical potentials rest on energies at 0 K in r²SCAN, by our DFT code, of the elements, the host and any competing phases, each relaxed within its symmetry and searched for lower magnetic states in small cells. Those phases were picked from lists of known and predicted crystals by earlier calculations and learned potentials' estimates, so one may have been missed. Unmeasured cells that seem to be only the host with a little of the guest weren't counted."], "on HSE06": ["Our DFT code then relaxed the perfect cell and 13 of the defect's structures in HSE06, on the same lattice. The perfect cell's atoms hardly moved. The valence-band top and the gap of 1.67 eV are HSE06's by our DFT code for the crystal's own cell, whose atoms were relaxed likewise, but on a k-mesh and with its symmetry kept. That hardly changed the gap.", "At each structure's end our DFT code searched for a lower electronic state, with the net spin free. The atoms were held in that search, so it can miss a state that is lower only once they have moved. For the states that count it found none more than 0.03 eV lower.", "At a charge of 0 the defect was also relaxed from the structure and spin that it has in DD-RSH-CAM, which gave no clearly lower state that it holds tightly.", "With r²SCAN, VASP also relaxed the states that are stable or nearly so in a larger supercell, of 96 atoms whose images lie 13.9 Å apart, and corrected them likewise. That changed their energies by −0.22 eV at +1, −0.23 eV at 0, −0.25 eV at −1 and −0.08 eV at −2. In that cell they and the perfect crystal were last relaxed with four k-points in place of one, which by itself changed their energies by up to 0.11 eV. HSE06 wasn't run in that cell, and its energies at those charges are given the same changes. Any other charge takes the change of the nearest one that was repeated.", "As the Fermi level rises through the gap, the defect's charge goes from +1 to 0, then −1. (+1/0) lies 0.85 eV above the valence-band top and 0.82 eV below the conduction-band bottom. (0/−1) lies 1.47 eV above the valence-band top and 0.21 eV below the conduction-band bottom.", "Counting from the valence-band top, the study from r²SCAN's energies, in the same gap, has (+1/0) at 0.92 eV; (0/−1) at 1.44 eV.", "At a charge of +1, with two unpaired electrons and 86% of the atoms' spin on one Mo, it has 4 As at 2.47 Å, where Ga had 4 As at 2.46 Å. At a charge of 0, with one unpaired electron and 85% of the atoms' spin on one Mo, it has 4 As at 2.46 Å, where Ga had 4 As at 2.46 Å. At a charge of −1, it has 4 As at 2.45 Å, where Ga had 4 As at 2.46 Å.", "In HSE06 some of the charge is in a band at a charge of −3, so that state is left out.", "The defect's own relaxation in HSE06 gained 0.02 eV at +3, 0.01 eV at +2, 0.01 eV at +1, 0.00 eV at 0, 0.00 eV at −1 and 0.01 eV at −2.", "At a charge of 0 the defect can capture a hole from the valence-band top, which frees 0.85 eV. The atoms then move, by 0.9 amu^½ Å in mass-weighted distance, and give 0.09 eV to phonons, so the emission peaks at 0.77 eV. Of that relaxation, 0.03 eV is the correction for the cell's size, mostly for the ions' polarisation beyond it. The motion and its forces are only those within the cell. They relax too little within the cell for the phonons' energy to be told from noise, but by a classical estimate the band is 0.16 eV wide at half its height at 300 K. As it came, that energy is 29 meV, for a Huang–Rhys factor of 3.0, which is only for information. The two states' parabolas cross 1.7 eV up, which is the classical barrier to capture without light. Any error in HSE06's gap passes into these energies. This isn't the light of a transition within Mo's own d or f shells, which wasn't calculated. With so little relaxation the barrier can't be told from noise either. This hybrid's light, as it's calculated here, wasn't checked against measurement.", "Where Mo has a partly filled d or f shell, its levels are less sure, since its starting structures and spins come from semilocal functionals, and a hybrid too can misplace such a shell."], "on DD-RSH-CAM": ["Our DFT code then relaxed the perfect cell and twelve of the defect's structures in DD-RSH-CAM, on the same lattice. The perfect cell's atoms moved by up to 0.01 Å, which gained 0.01 eV, and the defect's structures were given the same moves beforehand. The valence-band top and the gap of 1.89 eV are DD-RSH-CAM's by our DFT code for the crystal's own cell, whose atoms were relaxed likewise, but on a k-mesh and with its symmetry kept. That widened the gap by 0.01 eV. DD-RSH-CAM's share of exact exchange falls from 100% at short range to 9% at long range, which is the inverse of the crystal's electronic permittivity, and is half way between at 0.4 Å.", "At each structure's end our DFT code searched for a lower electronic state, with the net spin free. The atoms were held in that search, so it can miss a state that is lower only once they have moved. At a charge of −1 the state that counts is that search's, with four unpaired electrons, and lies 0.31 eV below the state with two unpaired electrons from which the search began, which is part of its gain on relaxing.", "With r²SCAN, VASP also relaxed the states that are stable or nearly so in a larger supercell, of 96 atoms whose images lie 13.9 Å apart, and corrected them likewise. That changed their energies by −0.22 eV at +1, −0.23 eV at 0, −0.25 eV at −1 and −0.08 eV at −2. In that cell they and the perfect crystal were last relaxed with four k-points in place of one, which by itself changed their energies by up to 0.11 eV. DD-RSH-CAM wasn't run in that cell, and its energies at those charges are given the same changes. Any other charge takes the change of the nearest one that was repeated. But the hybrid's state takes −0.13 eV at 0 and −0.11 eV at −1 instead, which is r²SCAN's change for another of its structures or spins.", "As the Fermi level rises through the gap, the defect's charge goes from +1 to 0, then −1. (+1/0) lies 0.94 eV above the valence-band top and 0.95 eV below the conduction-band bottom. (0/−1) lies 1.46 eV above the valence-band top and 0.43 eV below the conduction-band bottom.", "Counting from the valence-band top, the study from r²SCAN's energies, in HSE06's gap of 1.7 eV, has (+1/0) at 0.92 eV; (0/−1) at 1.44 eV. That puts (+1/0) 0.76 eV and (0/−1) 0.23 eV below HSE06's conduction-band bottom.", "At a charge of +1, with two unpaired electrons and 89% of the atoms' spin on one Mo, it has 4 As at 2.46 Å, where Ga had 4 As at 2.46 Å. At a charge of 0, with three unpaired electrons and 80% of the atoms' spin on one Mo, it has 4 As at 2.50 Å, where Ga had 4 As at 2.46 Å. At a charge of −1, with four unpaired electrons and 75% of the atoms' spin on one Mo, it has 4 As at 2.53 to 2.56 Å, where Ga had 4 As at 2.46 Å.", "In DD-RSH-CAM some of the charge is in a band at a charge of −3, so that state is left out.", "The defect's own relaxation in DD-RSH-CAM gained 0.03 eV at +3, 0.02 eV at +2, 0.01 eV at +1, 0.01 eV at 0, 0.32 eV at −1 and 0.01 eV at −2.", "At a charge of +1 the defect can capture an electron from the conduction-band bottom, which frees 0.95 eV. The atoms then move, by 3.0 amu^½ Å in mass-weighted distance, and give 0.21 eV to phonons, so the emission peaks at 0.75 eV. Of that relaxation, 0.03 eV is the correction for the cell's size, mostly for the ions' polarisation beyond it. The motion and its forces are only those within the cell. By the forces that set off that motion, the phonons' mean energy is 23 meV, and so the Huang–Rhys factor is 9.1. That makes the band 0.16 eV wide at half its height in the cold, and 0.25 eV at 300 K. The two states' parabolas cross 0.67 eV up, which is the classical barrier to capture without light. Any error in DD-RSH-CAM's gap passes into these energies. Stiff modes rule the phonons' mean energy, so the Huang–Rhys factor is a lower bound. This isn't the light of a transition within Mo's own d or f shells, which wasn't calculated. This hybrid's light, as it's calculated here, wasn't checked against measurement. This capture's relaxation rests on one k-point in the first supercell, and has no usable check on more. ", "Where Mo has a partly filled d or f shell, its levels are less sure, since its starting structures and spins come from semilocal functionals, and a hybrid too can misplace such a shell."]}, "run_times": ["HSE06 single point, with a search for lower states, in our DFT code, 2 runs (48 atoms): 113 to 298 s each on 8 vCPUs (AMD EPYC, Intel Xeon).", "HSE06 relaxation, with a search for lower states, in our DFT code, 14 runs (48 atoms): 70 to 1,036 s each on 8 vCPUs (AMD EPYC, Intel Xeon).", "HSE06 band edges of the host in our DFT code (8 atoms): 5 s on 16 vCPUs (AMD EPYC).", "HSE06 relaxation of the host's own cell in our DFT code (8 atoms): 14 s on 8 vCPUs (AMD EPYC).", "HSE06 band edges of the host in our DFT code (8 atoms): 12 s on 8 vCPUs (AMD EPYC).", "DD-RSH-CAM single point, with a search for lower states, in our DFT code, 2 runs (48 atoms): 141 to 427 s each on 8 vCPUs (AMD EPYC).", "DD-RSH-CAM relaxation, with a search for lower states, in our DFT code, 14 runs (48 atoms): 105 to 1,871 s each on 8 vCPUs (AMD EPYC, Intel Xeon).", "DD-RSH-CAM band edges of the host in our DFT code (8 atoms): 8 s on 16 vCPUs (AMD EPYC).", "DD-RSH-CAM relaxation of the host's own cell in our DFT code (8 atoms): 29 s on 8 vCPUs (Intel Xeon).", "DD-RSH-CAM band edges of the host in our DFT code (8 atoms): 76 s on 8 vCPUs (Intel Xeon).", "HSE06 single point of a reference in our DFT code, 2 runs (1 to 4 atoms): 11 to 23 s each on 8 vCPUs (AMD EPYC).", "r²SCAN single point, with a search for lower states, in our DFT code, 4 runs (48 atoms): 39 to 239 s each on 8 vCPUs (AMD EPYC, Intel Xeon).", "r²SCAN single point of a reference in our DFT code, 2 runs (1 to 4 atoms): 4 s each on 8 vCPUs (AMD EPYC).", "G₀W₀ of the host in our DFT code (8 atoms): 11 s on 16 vCPUs (AMD EPYC).", "G₀W₀ of a doped supercell in our DFT code (48 atoms): 46 s on 16 vCPUs (AMD EPYC)."]}